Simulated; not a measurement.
{"formula": "ThB4", "space_group": "P4/mbm", "property": "Bader charges", "method": {"name": "r²SCAN, with Bader's analysis of the density", "program": "our DFT code", "known_error": "In our tests on over 100 crystals, our DFT code's and VASP's mean charges of an element differed by 0.01 e in the median, and by about 0.3 e at most, in perchlorates, where our DFT code's match a calculation with all the electrons."}, "notes": ["Sites are numbered by element in the order of the structure's list, and are given only where an element's atoms differ by 0.05 e or more.", "A Bader charge is not an oxidation state: in a salt it's usually smaller, and in an alloy it also counts how the atoms share the space.", "Our own script averages the atoms' charges, and gives any maximum of the density on a bond between two like atoms of a non-metal or metalloid to those atoms.", "Electrons between the atoms, as in an electride, count as an atom's unless the density has a maximum there.", "The values leave out spin–orbit coupling."], "structure": {"cell": {"a": 7.26, "c": 4.122}, "sites": [["Th", "4g", 0.1853, 0.6853, 0], ["B", "4e", 0, 0, 0.2009], ["B", "4h", 0.4098, 0.9098, 0.5], ["B", "8j", 0.039, 0.1745, 0.5]], "relaxed_in": "r²SCAN", "starting_structure": "a measured one from the Crystallography Open Database"}, "values": {"mean_charges_e": {"Th": 1.89, "B": -0.47}, "charges_of_unlike_sites_e": {"B1": -0.48, "B2": -0.41, "B3": -0.5}, "mean_basin_volumes_Å3": {"Th": 19.5, "B": 8.7}}, "ground_state": {"method": "r²SCAN", "program": "our DFT code", "energy_above_hull_meV_per_atom": 0, "magnetic_order": "none"}, "run_times": {"this_property": ["Our DFT code, r²SCAN single point with Bader charges (20 atoms, 400 k-points): 10 s on 16 vCPUs (AMD EPYC)."]}}